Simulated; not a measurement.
{"property": "adsorption energy", "adsorbate": "CH4", "adsorbate_name": "methane", "adsorbate_formula": "CH4", "surface": "bare monoclinic HfO₂(001)", "series": ["Adsorption of the hydrides of C, N, O and F on bare monoclinic HfO₂(001), changing the element", "Adsorption of the fluoromethanes on bare monoclinic HfO₂(001), changing the number of F", "Adsorption of compounds of C on bare monoclinic HfO₂(001), changing the ligands", "Adsorption of the compounds MH4 on bare monoclinic HfO₂(001), changing the central atom M", "Adsorption of CH4 on bare HfO₂, changing its form and face", "Adsorption of CH4 on monoclinic HfO₂(001), changing how the surface is ended"], "definition": "The energy of the slab with one adsorbate, less those of the relaxed clean slab and the free adsorbate, so that a negative one means binding. It has no zero-point, thermal or spin–orbit term.", "method": "Plane-wave PAW DFT, with a dipole correction and Gaussian smearing of 0.01 eV, extrapolated to none. r²SCAN+rVV10 relaxed the slabs at a cutoff of 570 eV with the Γ point. rev-vdW-DF2, RPBE-D3, HSE06-D3 and ωB97M-V are self-consistent single points on those structures, at 510 eV (570 for ωB97M-V). D3 is the dftd3 library's, with zero damping for RPBE and Becke–Johnson damping for HSE06. The free adsorbate is in a box, at Γ. The DFT code's cutoffs are the middle of a smooth edge, and its single points have its search for lower electronic states. The slab's runs have no spin, and that with the adsorbate was tested for a magnetic state.", "slab": "The slab was cut from the bulk crystal, with 4 trilayers, of which the lowest is held. Its back is bare and relaxed. Its cell has 64 O and 32 Hf, and one adsorbate on one side, which is 0.95 per nm².", "search": "The learned potential PET-MAD with D3 proposed poses from 80 starts and 48 further moves. DFT took a few steps in 10 trials, and went on to relax 4. The search was for the whole molecule, and didn't look for its reactions, whose products may lie much lower. Starts were put in contact, so a barrier may lie between the gas and a structure here.", "known_errors": "Against 25 measured energies of small molecules on bare MgO, TiO₂ and ZnO, r²SCAN+rVV10 passed our check. It missed them by 0.12 eV on average (20% of their mean), always binding too strongly, and changes between like cases by 0.08 eV (23%). The other methods' errors in the energies were 9% in rev-vdW-DF2, 17% in RPBE-D3, 24% in HSE06-D3 and 19% in ωB97M-V. In 76 adsorptions of molecules on silicon and, less often, its oxide and nitride, mostly weak ones, the mean differences from our values corrected to CCSD(T) were 8% (0.05 eV) for r²SCAN+rVV10, 10% for rev-vdW-DF2, 12% for ωB97M-V, 15% for RPBE-D3 and 17% for HSE06-D3. In 70 random cases, two searches that were at least as thorough as this one differed by over 0.05 eV in five (by up to 1.2 eV, or about 50%), and in a sixth only one of them found a minimum with the molecule whole. So a lower structure is missed in a few per cent or more. In 25 cases, 1.3 to 2 times the area moved the energy by 0.02 eV on average (1%), and 0.19 at most. In 27 cases on nine crystalline faces, a slab half as thick again moved it by 0.01 eV on average (1%) and 0.08 at most, but on rutile TiO₂(110) the thickness moved it by up to 0.3 eV (12%).", "notes": ["The energies here count from a higher, metastable form."], "adsorption_energy_eV": {"r²SCAN+rVV10": -0.29, "rev-vdW-DF2": -0.17, "RPBE-D3": -0.15, "HSE06-D3": -0.28, "ωB97M-V": -0.28}, "agreement": "The 5 functionals agree on the sign. They span 0.14 eV, or 48% of r²SCAN+rVV10's value.", "in_r²SCAN+rVV10": {"geometry": {"about": "A bond here is a distance within 0.4 Å of the sum of two covalent radii, or 0.3 Å with H, and a partial one within about 0.7 Å.", "binding": "Its H is near enough to the surface's Hf for a long or partial bond.", "bonds_to_the_surface": {"adsorbate H (which had bonds to 1 C) to surface Hf (which had bonds to 5 O)": {"ang": [2.57], "bond_index_ICOBI": [0.03]}}, "height_of_its_lowest_C_over_the_outermost_O_ang": 1.95, "its_most_changed_bonds_free_and_adsorbed_ang": {"C–H": [[1.087, 1.096], [1.088, 1.095], [1.087, 1.088], [1.088, 1.088]]}, "largest_move_in_the_slab_but_for_H_ang": {"O": 0.1}, "shortest_distance_to_its_periodic_images_ang": 8.41}, "parts_of_the_energy_eV": {"straining_the_slab": 0.05, "straining_the_adsorbate": 0.03, "joining_the_two_in_those_shapes": -0.37}, "rVV10's_term_within_the_whole_eV": -0.15, "bader_charges_e": {"net_on_the_adsorbate's_atoms": 0.0, "at_its_closest_bonds_before_and_after": {"adsorbate H (which had bonds to 1 C)": [0.0, 0.01], "surface Hf (which had bonds to 5 O)": [2.65, 2.67]}}, "dipole_of_the_free_adsorbate_debye": 0.0, "shift_of_the_vacuum_level_on_adsorption_eV": -0.3, "vibrations": {"about": "Harmonic and unscaled. The slab is fixed. Modes against the surface are rough, and those under 100 cm⁻¹ aren't listed.", "free_per_cm": [3151, 3149, 3149, 3031, 1561, 1561, 1326, 1325, 1325], "adsorbed_per_cm": [3162, 3111, 3067, 2963, 1579, 1545, 1361, 1328, 1269, 250, 217, 130, 116], "change_of_zero_point_energy_on_adsorption_eV": 0.04}, "structure": {"about": "In Å, from the slab's nearest atom, with z along the outward normal.", "cell_ang": [[10.179, 0.0, 0.0], [0.0, 10.368, 0.0], [0.0, 0.0, 27.0]], "adsorbate": ["C -2.50 0.04 2.13", "H -2.75 -0.91 2.59", "H -2.42 0.83 2.86", "H -3.31 0.31 1.44", "H -1.53 -0.11 1.64"], "nearest_atoms_of_the_slab": ["O 0.00 0.00 0.00", "O -5.20 -0.03 0.03", "Hf -1.61 1.24 -0.54", "O -2.83 2.58 0.31", "Hf -3.99 -1.39 -0.79", "O -2.85 -2.70 0.31", "O -2.42 -0.29 -1.65", "Hf 1.13 -1.40 -0.82", "Hf -6.71 1.25 -0.59", "O -0.35 -2.66 -1.35"]}}, "orbital_levels_from_the_vacuum_eV": {"about": "A thin slab's edges differ from a thick crystal's, and may be those of either face. An empty level within 1.2 eV of the vacuum is left out.", "r²SCAN+rVV10": {"clean_slab_over_the_whole_zone": {"highest_filled": -7.39, "lowest_empty": -3.16}, "free_adsorbate": {"highest_filled": -9.78}, "with_the_adsorbate_on_the_mesh": {"highest_filled": -7.1, "lowest_empty": -2.85, "shares_of_those_on_the_adsorbate": [0.0, 0.0]}}, "HSE06": {"clean_slab_over_the_whole_zone": {"highest_filled": -8.09, "lowest_empty": -2.76}, "free_adsorbate": {"highest_filled": -10.58}, "with_the_adsorbate_on_the_mesh": {"highest_filled": -7.82, "lowest_empty": -2.46, "shares_of_those_on_the_adsorbate": [0.0, 0.0]}}}, "runs_below": "They are those on the slab with its adsorbate, and any that ran out of memory. The references' had like inputs, and are left out with their warnings. The first steps were stopped after six on purpose, which the DFT code can call a failure.", "run_times": ["search for poses with the learned potential PET-MAD-S 1.6.0 and D3 (101 atoms): 756 s on 16 vCPUs (Intel Xeon).", "r²SCAN+rVV10 first steps from several poses in the DFT code, 3 runs (101 atoms): 159 to 513 s each on 8 vCPUs (AMD EPYC).", "r²SCAN+rVV10 relaxation, 4 runs (101 atoms): 40 to 139 s each on 8 vCPUs (AMD EPYC).", "r²SCAN+rVV10 forces at displaced structures, for vibrations, in the DFT code (101 atoms): 1,984 s on 8 vCPUs (Intel Xeon).", "r²SCAN+rVV10 single point, 2 runs (101 atoms): 142 to 291 s each on 8 vCPUs (AMD EPYC).", "rev-vdW-DF2 and RPBE single points (101 atoms): 44 s on 8 vCPUs (AMD EPYC).", "HSE06 single point (101 atoms): 14 s on one H200.", "ωB97M-V single point (101 atoms): 26 s on one H200."]}